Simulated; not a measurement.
{"formula": "C18H6Ag2N14", "space_group": "P2_1/c", "property": "one free layer's structure and bands, and the energy to peel it off the crystal", "method": {"name": "r²SCAN+rVV10, with HSE06 for the gap that is marked so", "program": "dft", "known_error": "In our tests its exfoliation energies lay within the wide scatter of measurements for three crystals and 35% under the one measurement for a fourth, the gaps of 11 monolayers were on average a fifth narrower than tunnelling spectra give on a substrate (which itself narrows them), and the ionisation energies of three dichalcogenides were within 0.15 eV of the usual values on a substrate, so that with the narrow gaps their affinities came out 0.4 to 0.6 eV too large, while wide-gap BN's ionisation energy was 1.5 eV too small. Those tests were all without HSE06."}, "notes": ["Energies are for each Å² that the layer has in the crystal.", "The layer's values leave out spin–orbit coupling.", "The shortest contact between the crystal's layers is H–H.", "The layer was relaxed with about 14 Å of vacuum between its images, keeping its symmetry, and wasn't tested for distortions or unstable vibrations.", "The space group and the ground state are the bulk crystal's, as are the sizes of the errors in the later notes, though their warnings about the method hold for the layer too."], "caution": "Some of these results are doubtful; see the notes after them.", "values": {"exfoliation_energy_meV_per_Å2": null, "layer_band_gap_eV": null, "layer_spacing_in_the_crystal_Å": 5.45, "shortest_contact_between_layers_Å": 2.41}, "structure": {"free_layer": {"layer_group_in_its_standard_setting": "p2_1/b11", "cell": {"a": 8.281, "b": 17.545, "gamma": 90.0}, "columns": ["element", "x", "y", "height_Å"], "atoms": [["Ag", 0.6181, 0.9117, -0.973], ["Ag", 0.8819, 0.4117, -0.973], ["Ag", 0.1181, 0.5883, 0.973], ["Ag", 0.3819, 0.0883, 0.973], ["C", 0.5546, 0.1405, -3.101], ["C", 0.9455, 0.6405, -3.101], ["C", 0.7028, 0.1743, -2.842], ["C", 0.7972, 0.6743, -2.842], ["C", 0.5237, 0.0711, -2.488], ["C", 0.9763, 0.5711, -2.488], ["C", 0.537, 0.3466, -1.992], ["C", 0.963, 0.8466, -1.992], ["C", 0.2485, 0.3604, -1.762], ["C", 0.2515, 0.8604, -1.762], ["C", 0.7265, 0.5748, -1.536], ["C", 0.7735, 0.0748, -1.536], ["C", 0.1107, 0.8188, -1.524], ["C", 0.3893, 0.3188, -1.524], ["C", 0.1163, 0.7498, -0.824], ["C", 0.3837, 0.2498, -0.824], ["C", 0.604, 0.5356, -0.701], ["C", 0.896, 0.0356, -0.701], ["C", 0.104, 0.9644, 0.701], ["C", 0.396, 0.4644, 0.701], ["C", 0.6163, 0.7502, 0.824], ["C", 0.8837, 0.2502, 0.824], ["C", 0.6107, 0.6812, 1.524], ["C", 0.8893, 0.1812, 1.524], ["C", 0.2265, 0.9252, 1.536], ["C", 0.2735, 0.4252, 1.536], ["C", 0.7485, 0.1396, 1.762], ["C", 0.7515, 0.6396, 1.762], ["C", 0.037, 0.1534, 1.992], ["C", 0.463, 0.6534, 1.992], ["C", 0.0237, 0.4289, 2.488], ["C", 0.4763, 0.9289, 2.488], ["C", 0.2028, 0.3257, 2.842], ["C", 0.2972, 0.8257, 2.842], ["C", 0.0546, 0.3595, 3.101], ["C", 0.4454, 0.8595, 3.101], ["N", 0.6601, 0.3699, -2.381], ["N", 0.8399, 0.8699, -2.381], ["N", 0.6869, 0.6419, -2.054], ["N", 0.8131, 0.1419, -2.054], ["N", 0.1333, 0.3968, -1.955], ["N", 0.3667, 0.8968, -1.955], ["N", 0.6336, 0.0379, -1.71], ["N", 0.8664, 0.5379, -1.71], ["N", 0.0503, 0.0552, -0.867], ["N", 0.4497, 0.5552, -0.867], ["N", 0.1189, 0.6916, -0.275], ["N", 0.3811, 0.1916, -0.275], ["N", 0.1581, 0.0184, -0.142], ["N", 0.3419, 0.5184, -0.142], ["N", 0.6581, 0.4816, 0.142], ["N", 0.8419, 0.9816, 0.142], ["N", 0.6189, 0.8084, 0.275], ["N", 0.8811, 0.3084, 0.275], ["N", 0.5503, 0.4448, 0.867], ["N", 0.9497, 0.9448, 0.867], ["N", 0.1336, 0.4621, 1.71], ["N", 0.3664, 0.9621, 1.71], ["N", 0.6333, 0.1032, 1.955], ["N", 0.8667, 0.6032, 1.955], ["N", 0.1869, 0.8581, 2.054], ["N", 0.3131, 0.3581, 2.054], ["N", 0.1601, 0.1301, 2.381], ["N", 0.3399, 0.6301, 2.381], ["H", 0.0344, 0.6675, -3.736], ["H", 0.4656, 0.1675, -3.736], ["H", 0.7347, 0.2293, -3.263], ["H", 0.7653, 0.7293, -3.263], ["H", 0.0894, 0.5407, -2.608], ["H", 0.4106, 0.0407, -2.608], ["H", 0.5894, 0.9593, 2.608], ["H", 0.9106, 0.4593, 2.608], ["H", 0.2347, 0.2707, 3.263], ["H", 0.2653, 0.7707, 3.263], ["H", 0.5344, 0.8325, 3.736], ["H", 0.9656, 0.3325, 3.736]], "relaxed_in": "r²SCAN+rVV10"}, "bulk_crystal": {"cell": {"a": 6.708, "b": 8.426, "c": 16.798, "beta": 94.7}, "sites": [["Ag", "4e", 0.2013, 0.1479, 0.4257], ["C", "4e", 0.0121, 0.1251, 0.147], ["C", "4e", 0.024, 0.5195, 0.6071], ["C", "4e", 0.0662, 0.7407, 0.8933], ["C", "4e", 0.0857, 0.1362, 0.227], ["C", "4e", 0.3159, 0.5158, 0.0966], ["C", "4e", 0.3716, 0.5222, 0.1777], ["C", "4e", 0.4415, 0.235, 0.5924], ["C", "4e", 0.4652, 0.1111, 0.712], ["C", "4e", 0.4758, 0.1225, 0.0434], ["N", "4e", 0.0351, 0.6407, 0.5743], ["N", "4e", 0.1292, 0.6291, 0.9273], ["N", "4e", 0.153, 0.1458, 0.2928], ["N", "4e", 0.3496, 0.1136, 0.5538], ["N", "4e", 0.4577, 0.1404, 0.9636], ["N", "4e", 0.482, 0.0147, 0.919], ["N", "4e", 0.5017, 0.2402, 0.6697], ["H", "4e", 0.241, 0.6136, 0.0645], ["H", "4e", 0.3444, 0.625, 0.2137], ["H", "4e", 0.4896, 0.6133, 0.7243]], "relaxed_in": "r²SCAN+rVV10", "starting_structure": "a measured one from the Crystallography Open Database"}}, "ground_state": {"method": "r²SCAN+rVV10", "program": "dft", "energy_above_hull_meV_per_atom": 420, "magnetic_order": "none"}, "notes_on_the_results": {"notes": ["The state of the free layer is in doubt, since its cell was still changing at our limit on its steps. So the relaxed layer's figures are unreliable, and none is given as a value. Its structure is given as its runs left it.", "The layer changes its shape when it's freed, with atoms moving by up to 1.5 Å.", "Where the edges lie is less sure than the gap, since other valleys may come close.", "In HSE06, by the DFT code, at the same positions and without spin–orbit coupling, the layer's gap is 2.02 eV, direct or nearly so. The crystal's gap in HSE06 is 1.91 eV.", "The remaining notes are on the crystal's structure and ground state.", "At its size, the gap in r²SCAN+rVV10 is typically 20 to 40% too narrow, by our tests, and can be under half the real one."]}, "run_times": {"this_property": ["r²SCAN+rVV10 single point, 9 runs (80 atoms): from 31 s (56 k-points) to 44 s (8 k-points, cell with vacuum) on 16 vCPUs, summing to 5.5 min.", "r²SCAN+rVV10 relaxation in a fixed cell, 12 runs (80 atoms): from 73 s (8 k-points, cell with vacuum, 13 steps) to 2.9 min (8 k-points, cell with vacuum, 11 steps) on 16 vCPUs, summing to 22 min.", "r²SCAN+rVV10 single point with band energies, 2 runs (80 atoms, 6 k-points, cell with vacuum): 39 s (bands at 14 k-points) and 1.8 min (bands at 27 k-points) on 16 vCPUs.", "HSE06 single point with band energies, 2 runs (80 atoms): 31 s (2 k-points, bands at 1 k-point, cell with vacuum) and 34 s (8 k-points, bands at 3 k-points) on 32 vCPUs (AMD EPYC).", "Together these used 8.7 vCPU-hours."]}}